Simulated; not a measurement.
{"formula": "K2AuTlO", "space_group": "P2_1/m", "property": "relaxed structure and formation energy", "method": {"name": "r²SCAN+rVV10", "program": "our DFT code"}, "notes": ["A learned potential took the relaxation's first steps, and DFT finished it. No distortion of lower symmetry was looked for, except any that an order of spins or orbitals brings, so the crystal may be unstable against one.", "The values with spin–orbit coupling rest on a further run, with no atom moved. All the others leave it out. In our tests on six compounds, our DFT code and VASP differed by 0.01 eV per atom on average in the coupling's effect on the formation energy.", "The hull is built from a list of measured and predicted phases of these elements, in the same method. Most of those were relaxed by a learned potential and then loosely by DFT, which in a few left the potential's cell as it was.", "In our tests the cohesive energies of 22 transition metals missed by 0.4 eV per atom on average, and a compound carries its elements' errors in proportion.", "Without spin–orbit coupling, which lowers free atoms of Tl, Pb, Bi and Po, the cohesive energy is too high.", "A label such as K1 counts that element's sites, in the structure's order.", "The formation energy is relative to bcc K, fcc Au, hcp Tl and O₂ molecules.", "Our list of phases has no other structure of this formula, so none was compared.", "Without spin–orbit coupling, a narrow gap in r²SCAN+rVV10 of a compound of Sb, Te, Hg or Tl can be too wide as well as too narrow."], "caution": "Some of these results are doubtful; see the notes after them.", "structure": {"cell": {"a": 8.119, "b": 4.126, "c": 8.432, "beta": 102.51}, "sites": [["K", "2e", 0.1311, 0.25, 0.4208], ["K", "2e", 0.2145, 0.25, 0.8648], ["Au", "2e", 0.6785, 0.25, 0.813], ["Tl", "2e", 0.5439, 0.25, 0.3619], ["O", "2e", 0.8073, 0.25, 0.3486]], "relaxed_in": "r²SCAN+rVV10", "before_relaxation": {"source": "a calculated one from the Alexandria database", "space_group": "P2_1/m", "cell": {"a": 8.324, "b": 4.249, "c": 8.787, "beta": 103.74}, "sites": [["K", "2e", 0.1303, 0.25, 0.4224], ["K", "2e", 0.2205, 0.25, 0.8634], ["Au", "2e", 0.6818, 0.25, 0.8117], ["Tl", "2e", 0.5451, 0.25, 0.361], ["O", "2e", 0.8063, 0.25, 0.3457]]}}, "values": {"formation_energy_eV_per_atom": -0.701, "energy_above_hull_meV_per_atom": 112, "cohesive_energy_eV_per_atom": 2.87, "band_gap_eV": 0.32, "gap_is_direct": false, "least_direct_gap_eV": 0.84, "density_g_per_cm3": 5.97, "volume_Å3_per_atom": 27.58, "magnetic_order": "none", "formation_energy_with_spin_orbit_eV_per_atom": -0.674, "band_gap_with_spin_orbit_eV": 0.27, "least_direct_gap_with_spin_orbit_eV": 0.8, "dimensions_of_bonding": 3, "is_polar": false, "nearest_neighbours_Å": {"Tl–O": 2.17, "K–O": 2.57, "Au–Tl": 2.92}, "neighbours": {"K1": "3 O (1 at 2.57 and 2 at 2.80 Å), 2 K at 3.44 Å and 2 Au at 3.44 Å", "K2": "2 O at 2.72 Å (99° apart) and 2 Au at 3.37 Å", "Au": "2 Tl at 2.92 Å (90° apart) and 4 K (2 at 3.37 and 2 at 3.44 Å)", "Tl": "1 O at 2.17 Å and 2 Au at 2.92 Å", "O": "1 Tl at 2.17 Å and 5 K (1 at 2.57, 2 at 2.72 and 2 at 2.80 Å) [OTlK₅ octahedron, angles 79 to 99°]"}, "shortest_distances_of_other_pairs_Å": {"Tl–Tl": 3.3, "K–Tl": 3.49}, "lowest_mixture_of_other_formulas": [{"formula": "K3TlO2", "space_group": "Pnma", "share_of_atoms": 0.436, "formation_energy_eV_per_atom": -1.191, "structure_is_by_analogy": true}, {"formula": "K3Au5Tl", "space_group": "Imma", "share_of_atoms": 0.327, "formation_energy_eV_per_atom": -0.288, "structure_is_from": "the Materials Project"}, {"formula": "KTlO", "space_group": "C2/m", "share_of_atoms": 0.164, "formation_energy_eV_per_atom": -1.128, "structure_is_from": "the Materials Project"}, {"formula": "KAuTl2", "space_group": "Cmcm", "share_of_atoms": 0.073, "formation_energy_eV_per_atom": -0.196, "structure_is_from": "Alexandria"}], "energy_above_that_mixture_meV_per_atom": 112}, "notes_on_the_results": {"notes": ["With a gap as narrow as this crystal's, r²SCAN+rVV10 can put the wrong valley lowest, as it does in Ge.", "No moments survive from a start with parallel spins.", "The band gap is indirect, from a point near k = (0.19, 0.06, −0.31) to a point near k = (0.05, 0.43, −0.01). The least direct gap lies at Γ. Here k is in the reciprocal axes of the conventional cell."], "on_the_method": {"known_error": "On compounds with a large volume per atom in our tests, it missed measured formation enthalpies by 0.06 eV per atom and volumes by 1.7% on average. Its competing phases and elements may have used any of our builds. Put on one zero, their energies agreed within 0.13 meV per atom in nine of ten, but about one magnetic run in fifty ended in another state."}}, "run_times": {"relaxation_and_ground_state": ["The learned potential PET-MAD, first guess at the structure, which DFT may not use (10 atoms): 17 s on 4 vCPUs (AMD EPYC).", "Our DFT code, r²SCAN+rVV10 single point, 2 runs (10 atoms): 12 s (48 k-points) and 25 s (36 k-points, spin-polarised) on 4 vCPUs (Intel Xeon).", "Our DFT code, r²SCAN+rVV10 single point, 2 runs (10 atoms): 9 s (150 k-points) and 22 s (192 k-points) on 16 vCPUs (Intel Xeon).", "Our DFT code, r²SCAN+rVV10 relaxation (10 atoms, 72 k-points, 6 steps): 14 s on 16 vCPUs (Intel Xeon).", "Our DFT code, r²SCAN+rVV10 single point with band energies, 2 runs (10 atoms, 80 k-points): 10 s (bands at 38 k-points) and 14 s (bands at 163 k-points) on 16 vCPUs (AMD EPYC).", "Our DFT code, r²SCAN+rVV10+SOC single point with band energies (10 atoms, 48 k-points, bands at 16 k-points): 18 s on 16 vCPUs (Intel Xeon).", "Together these used 27 vCPU-minutes."]}}